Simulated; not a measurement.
{"reaction": "[Fe(NH₃)₃(H₂O)₃]²⁺ + NH₃ ⇌ [Fe(NH₃)₄(H₂O)₂]²⁺ + H₂O", "what": "Binding of NH₃, to give Fe(II) with 4 × ammonia, at a net charge of +2", "ligand": {"name": "ammonia", "as_a_neutral_molecule": "NH₃", "SMILES_without_its_movable_protons,_and_with_its_donors_numbered": "[NH3:1]"}, "about": "An equilibrium in water at 25 °C and infinite dilution, of the sort that decides what wet etches, cleans and polishes dissolve and keep in solution. A complex here has one central atom, and is given in its lowest form found, with whatever number of bound waters that has. Ions and ligands are crossed to fill series, so many of these species would really precipitate, polymerise or react further, or form too slowly to be seen, and none of that is considered.", "series": ["Binding of NH₃, to give M(II) with 4 × ammonia, at a net charge of +2", "Binding of L, with a charge of 0, to give Fe(II) with 4 × L, at a net charge of +2", "Binding of NH₃, to give Fe(II) with n × ammonia, at a net charge of +2"], "method": {"solvent": "There are two models of the water, both inside a continuum. The fuller one gives each solute 12 explicit outer waters, beyond any that are bound to its centre. The other has no outer waters. The continuum has no hydrogen bonds, and hydrates small or highly charged ions too weakly, so without outer waters a reaction that neutralises charge is often too favourable by many powers of ten.", "structures": "The learned potential OrbMol-v2, with a cheap continuum and corrections from DFT, searched the number of bound waters, the donors, the protons' places, the shape and the conformation. The lowest forms were then relaxed in B3LYP-D4 by PySCF, in C-PCM water with SMD's radii, with def2-SVP on H to F, def2-TZVP on heavier atoms (less the main groups' f functions), and diffuse functions on N, chalcogens and halogens. They were ranked by their free energy in ωB97M-V, the main method, less 8 kJ/mol for each bound water, which is our estimate of its gain from outer waters. The lowest was given outer waters, as were any close second and any likely form with one or two more bound waters, which may last only among outer ones. The lowest of those was then taken, by that method and the potential's vibrations, or by DFT's own where those were in doubt. It's used in every method. The model with no outer waters uses the form from which that cluster was begun, which needn't be its own lowest. Except under its clusters, a species is described below as it is with no outer waters.", "outer_waters": "The learned potential searched about 250 arrangements of the outer waters on that form, and B3LYP-D4 relaxed the whole of the likeliest cluster in which the solute keeps its protons and ligands. Its vibrations are from one-sided differences of DFT's forces, less the potential's estimate of their anharmonic error. A solute X has the chemical potential of X(H₂O)₁₂, less that of (H₂O)₁₂ at a twelfth of the liquid's concentration. One minimum so stands for the liquid's many arrangements. Bound waters may come off as it relaxes, which leaves more than 12 outer ones, and those further ones are subtracted at water's own chemical potential. The solute's conformation isn't searched again among the waters, so it may keep an inner hydrogen bond that they would really open. A free ligand, or an ion with only water's ligands, usually has the mean of two or three independent searches. Any CCSD(T) value with outer waters is ωB97M-V's, plus what CCSD(T) changes in the reaction without them, in which each proton is for this counted as H₃O⁺ less H₂O. There is none if a species has another form among the waters.", "free_energies": "All methods share the terms for nuclear motion: a rigid rotor with B3LYP-D4's unscaled harmonic vibrations, from differences of its forces, with Grimme's free-rotor entropy for modes under about 100 cm⁻¹. Small imaginary wavenumbers, which waters' nearly free turns often give, count as real. The terms include the spin's multiplicity and the symmetry number, which for a complex and its clusters is that of its donors on the nearest ideal polyhedron, halved if it's chiral and its ligand isn't. A linear complex has the whole molecule's, if that is larger. Other forms, conformers and orbital degeneracy aren't counted. Solutes are at 1 mol/L, and water is the pure liquid.", "energies": "Final energies are single points by PySCF, in the def2-TZVPD basis with density fitting, in SMD's continuum of water at 25 °C, with SMD18's radii for Br and I and at least 2 Å for each metal. Elements past Kr have def2's scalar-relativistic core potentials, and there is no other relativity, no spin–orbit coupling and no counterpoise correction. The second continuum is C-PCM, with 1.2 times the van der Waals radii (1.32 Å for H, and at least 2.4 Å for metals) and no surface tensions. The values in a vacuum are on the same structures. There most ions with two or more negative charges don't bind their last electrons, which only the basis holds in. Open shells are unrestricted. Several fillings of the centre's open shell were tried where its levels lie close.", "water": "With outer waters, a water molecule's chemical potential is the step from (H₂O)₁₂ to (H₂O)₁₃, by the means of about 16 searches of each. Without them, it's that of one molecule in the continuum, at 55.34 mol/L.", "properties": "Charges, spins and Wiberg's bond orders are of ωB97M-V's orbitals in SMD, in intrinsic atomic orbitals that are built on the free atoms' Hartree–Fock orbitals. The frontier levels are that calculation's too, where the lowest empty one is often a diffuse state, and the dipole is about the centre of mass.", "tests": "Of 464 species that were searched again with twice the starts, 13 came out over 14 kJ/mol lower with outer waters, which is 2.5 powers of ten in a constant, and 13 as much higher. The largest fall was 25 kJ/mol. Of 925 searches of outer waters on ions that had several, 1 ended over 25 kJ/mol above their middle one, or the lower of two. Such a stray is left out, but wouldn't be noticed in a complex with a ligand, which nearly always has only one. In 189 reactions with no outer waters, ωB97M-V/def2-QZVPPD was 2.9 kJ/mol from the main method on average (4.2% of their free energies' mean size). In 189 reactions with no outer waters, ωB97M-V by Psi4 was 0.9 kJ/mol from the main method on average (1.3% of their free energies' mean size).", "runs": "The runs below include those on rival forms, whose warnings needn't apply to the forms that are used."}, "results": [{"model": "with 12 outer waters", "equation": "[Fe(NH₃)₃(H₂O)₃]²⁺ + NH₃ ⇌ [Fe(NH₃)₄(H₂O)₂]²⁺ + H₂O", "known_error": "Against 553 binding constants that were measured, or follow from measured constants, ωB97M-V's values with 12 outer waters were 2.5 powers of ten off on average (50% of their mean size), with a mean error of +1.8. The other methods' average misses were: PBE0-D3(BJ) 3.3, r²SCAN-D4 2.9, CCSD(T) 2.5 (on 131). Between like-charged cases that differ only in the ion or the ligand, the 2741 changes were off by 67% of their measured mean size, and 92% of the 1754 of a power of ten or more had the right sign. Within one oxidation state, the 2708 changes were off by 67% of their measured mean size, and 92% of the 1736 of a power of ten or more had the right sign. The check of ωB97M-V, whose marks were 2 powers of ten, 50% and 85%, was missed. For the 270 with a ligand that we class, like this one, as binding by one donor, the mean error was +0.3, with a standard deviation of 1.9. For the 78 with this case's charges, the mean error was +2.4, with a standard deviation of 1.8. For the 8 with this ion, the mean error was +4.6, with a standard deviation of 3.8. For the 23 with this ligand, the mean error was +1.3, with a standard deviation of 1.1.", "scatter": "Independent searches of one solute's outer waters scatter by about 6 kJ/mol, which here is a standard deviation of about 1.5 in the value.", "log₁₀ K of binding": {"ωB97M-V": 2.0, "PBE0-D3(BJ)": 2.1, "r²SCAN-D4": 1.3}, "agreement": "The 3 methods agree in sign, and span 0.8, or 40% of ωB97M-V's value. They share the structures and the model of the water, whose errors aren't in that spread."}, {"model": "with no outer waters", "equation": "[Fe(NH₃)₃(H₂O)₃]²⁺ + NH₃ ⇌ [Fe(NH₃)₄(H₂O)₂]²⁺ + H₂O", "known_error": "Against 553 binding constants that were measured, or follow from measured constants, ωB97M-V's values with no outer waters were 9.3 powers of ten off on average (185% of their mean size), with a mean error of +9.3. The other methods' average misses were: PBE0-D3(BJ) 10.0, r²SCAN-D4 10.1, LC-ωPBE-D3(BJ) 10.4, CCSD(T) 9.1 (on 188). Between like-charged cases that differ only in the ion or the ligand, the 2741 changes were off by 121% of their measured mean size, and 93% of the 1754 of a power of ten or more had the right sign. Within one oxidation state, the 2708 changes were off by 120% of their measured mean size, and 93% of the 1736 of a power of ten or more had the right sign. The check of ωB97M-V, whose marks were 2 powers of ten, 50% and 85%, was missed. For the 270 with a ligand that we class, like this one, as binding by one donor, the mean error was +6.9, with a standard deviation of 5.1. For the 78 with this case's charges, the mean error was +4.3, with a standard deviation of 3.5. For the 8 with this ion, the mean error was +8.9, with a standard deviation of 8.7. For the 23 with this ligand, the mean error was +3.0, with a standard deviation of 1.5.", "log₁₀ K of binding": {"ωB97M-V": 2.9, "PBE0-D3(BJ)": 3.5, "r²SCAN-D4": 3.1, "LC-ωPBE-D3(BJ)": 3.7}, "agreement": "The 4 methods agree in sign, and span 0.8, or 28% of ωB97M-V's value. They share the structures and the model of the water, whose errors aren't in that spread.", "in_another_continuum": {"ωB97M-V in C-PCM": 2.7}}], "free_energy's_parts_kJ_per_mol": {"ωB97M-V energy in a vacuum": -29.1, "ωB97M-V SMD solvation": 1.4, "B3LYP-D4 nuclear motion, with spin and symmetry": 10.9, "total with no outer waters": -16.8, "ωB97M-V change to the model with outer waters": 5.3, "total with 12 outer waters": -11.5}, "species": [{"species": "[Fe(NH₃)₃(H₂O)₃]²⁺", "spin": "quintet", "spins_tried": ["quintet", "singlet"], "ωB97M-V_⟨S²⟩": 6.006, "coordination_number": 6, "shape": "octahedral", "opposite_each_other": ["H₂O and H₂O", "H₂O and NH₃", "NH₃ and NH₃"], "bonds_to_the_centre": [{"donor": "NH₃", "B3LYP-D4_lengths_Å": [2.177, 2.178, 2.194], "ωB97M-V_bond_orders": [0.21, 0.21, 0.2]}, {"donor": "H₂O", "B3LYP-D4_lengths_Å": [2.223, 2.224, 2.235], "ωB97M-V_bond_orders": [0.13, 0.13, 0.13]}], "ωB97M-V_charges_e": {"Fe": 1.4, "NH₃, on average": 0.12, "H₂O, on average": 0.08}, "ωB97M-V_spin_on_the_centre": 3.79, "most_positive_proton": {"on": "O", "ωB97M-V_charge_e": 0.43, "B3LYP-D4_bond_length_Å": 0.971}, "ωB97M-V_levels_eV": {"highest filled": -8.558, "lowest empty": 0.477}, "ωB97M-V_dipole_D": 1.91, "ωB97M-V_SMD_solvation_energy_kJ_per_mol": -827.7, "B3LYP-D4_zero_point_energy_kJ_per_mol": 486.0, "symmetry_number": 2, "searched": {"relaxations by the learned potential": 704, "constitutions ranked by DFT": 21, "forms that DFT began to relax": 17}, "other_forms": [{"form": "[Fe(NH₃)₃(H₂O)₂]²⁺", "spin": "quintet", "shape": "trigonal bipyramidal", "donors": {"NH₃": 3, "H₂O": 2}, "free_energy_above_it_with_no_outer_waters_kJ_per_mol": {"ωB97M-V": 10.1, "PBE0-D3(BJ)": 5.0, "r²SCAN-D4": 8.7, "LC-ωPBE-D3(BJ)": 2.8}}, {"form": "[Fe(NH₃)₃(H₂O)₃]²⁺", "spin": "singlet", "shape": "octahedral", "donors": {"NH₃": 3, "H₂O": 3}, "free_energy_above_it_with_no_outer_waters_kJ_per_mol": {"ωB97M-V": 80.6, "PBE0-D3(BJ)": 126.0, "r²SCAN-D4": 84.7, "LC-ωPBE-D3(BJ)": 97.1}}], "its_clusters_with_outer_waters": [{"hydrogen_bonds_given_to_the_outer_waters": 8, "hydrogen_bonds_taken_from_them": 2, "ωB97M-V_charge_on_them_e": 0.35, "B3LYP-D4_bonds_to_the_centre_Å": {"NH₃": [2.18, 2.183, 2.208], "H₂O": [2.218, 2.231, 2.256]}, "ωB97M-V_chemical_potential_less_that_with_no_outer_waters_kJ_per_mol": -3.4}]}, {"species": "NH₃", "spin": "singlet", "most_positive_proton": {"on": "N", "ωB97M-V_charge_e": 0.304, "B3LYP-D4_bond_length_Å": 1.023}, "ωB97M-V_most_negative_donor's_charge_e": -0.91, "ωB97M-V_levels_eV": {"highest filled": -10.225, "lowest empty": 1.528}, "ωB97M-V_dipole_D": 2.06, "ωB97M-V_SMD_solvation_energy_kJ_per_mol": -13.8, "B3LYP-D4_zero_point_energy_kJ_per_mol": 88.7, "symmetry_number": 3, "searched": {"relaxations by the learned potential": 88, "constitutions ranked by DFT": 1, "forms that DFT began to relax": 1}, "its_clusters_with_outer_waters": [{"hydrogen_bonds_given_to_the_outer_waters": 0, "hydrogen_bonds_taken_from_them": 1, "ωB97M-V_charge_on_them_e": -0.11, "ωB97M-V_chemical_potential_less_that_with_no_outer_waters_kJ_per_mol": 13.4}, {"hydrogen_bonds_given_to_the_outer_waters": 0, "hydrogen_bonds_taken_from_them": 1, "ωB97M-V_charge_on_them_e": -0.12, "ωB97M-V_chemical_potential_less_that_with_no_outer_waters_kJ_per_mol": 7.4}, {"hydrogen_bonds_given_to_the_outer_waters": 1, "hydrogen_bonds_taken_from_them": 1, "ωB97M-V_charge_on_them_e": -0.1, "ωB97M-V_chemical_potential_less_that_with_no_outer_waters_kJ_per_mol": 12.0}]}, {"species": "[Fe(NH₃)₄(H₂O)₂]²⁺", "spin": "quintet", "spins_tried": ["quintet", "singlet"], "ωB97M-V_⟨S²⟩": 6.006, "coordination_number": 6, "shape": "octahedral", "opposite_each_other": ["H₂O and NH₃", "H₂O and NH₃", "NH₃ and NH₃"], "bonds_to_the_centre": [{"donor": "NH₃", "B3LYP-D4_lengths_Å": [2.188, 2.19, 2.204, 2.211], "ωB97M-V_bond_orders": [0.2, 0.2, 0.19, 0.19]}, {"donor": "H₂O", "B3LYP-D4_lengths_Å": [2.265, 2.267], "ωB97M-V_bond_orders": [0.12, 0.12]}], "ωB97M-V_charges_e": {"Fe": 1.39, "NH₃, on average": 0.12, "H₂O, on average": 0.07}, "ωB97M-V_spin_on_the_centre": 3.78, "most_positive_proton": {"on": "O", "ωB97M-V_charge_e": 0.427, "B3LYP-D4_bond_length_Å": 0.97}, "ωB97M-V_levels_eV": {"highest filled": -8.368, "lowest empty": 0.537}, "ωB97M-V_dipole_D": 3.31, "ωB97M-V_SMD_solvation_energy_kJ_per_mol": -809.3, "B3LYP-D4_zero_point_energy_kJ_per_mol": 520.6, "symmetry_number": 2, "searched": {"relaxations by the learned potential": 880, "constitutions ranked by DFT": 20, "forms that DFT began to relax": 19}, "other_forms": [{"form": "[Fe(NH₃)₄(H₂O)]²⁺", "spin": "quintet", "shape": "trigonal bipyramidal", "donors": {"NH₃": 4, "H₂O": 1}, "free_energy_above_it_with_no_outer_waters_kJ_per_mol": {"ωB97M-V": 9.5, "PBE0-D3(BJ)": 4.1, "r²SCAN-D4": 7.8, "LC-ωPBE-D3(BJ)": 2.0}}, {"form": "[Fe(NH₃)₄(H₂O)₂]²⁺", "spin": "singlet", "shape": "octahedral", "donors": {"NH₃": 4, "H₂O": 2}, "free_energy_above_it_with_no_outer_waters_kJ_per_mol": {"ωB97M-V": 68.0, "PBE0-D3(BJ)": 111.7, "r²SCAN-D4": 70.0, "LC-ωPBE-D3(BJ)": 82.5}}], "B3LYP-D4_harmonic_wavenumbers_cm⁻¹": "29i 42 56 64 68 88 95 100 110 116 131 136 138 144 151 209 220 297 310 334 342 347 358 456 472 477 488 501 519 531 536 538 540 1180 1181 1183 1187 1579 1581 1584 1585 1587 1588 1589 1590 1591 1594 3450 3450 3451 3452 3561 3561 3562 3562 3563 3564 3564 3566 3759 3759 3836 3837", "B3LYP-D4_atoms_Å": "Fe 0.000 0.000 0.000; N 2.019 0.731 0.432; H 2.339 1.417 -0.257; H 2.708 -0.026 0.430; H 2.090 1.184 1.347; N 0.655 -1.901 -0.902; H 0.571 -1.908 -1.922; H 1.639 -2.091 -0.694; H 0.131 -2.713 -0.563; N -2.077 -0.462 -0.511; H -2.221 -0.583 -1.517; H -2.417 -1.318 -0.064; H -2.704 0.290 -0.215; N -0.146 -0.852 2.035; H 0.695 -1.361 2.321; H -0.315 -0.146 2.755; H -0.920 -1.519 2.102; O 0.128 0.995 -2.031; O -0.758 2.006 0.733; H 1.003 0.984 -2.451; H -0.160 1.921 -2.076; H -0.836 2.098 1.696; H -0.262 2.789 0.446", "its_clusters_with_outer_waters": [{"hydrogen_bonds_given_to_the_outer_waters": 7, "hydrogen_bonds_taken_from_them": 1, "ωB97M-V_charge_on_them_e": 0.3, "B3LYP-D4_bonds_to_the_centre_Å": {"NH₃": [2.19, 2.206, 2.215, 2.218], "H₂O": [2.24, 2.266]}, "ωB97M-V_chemical_potential_less_that_with_no_outer_waters_kJ_per_mol": 3.8}], "the_first_cluster's_B3LYP-D4_atoms_Å": "Fe 0.000 0.000 0.000; N 1.841 1.118 0.392; H 1.774 2.090 0.083; H 2.654 0.710 -0.085; H 2.062 1.148 1.388; N 1.047 -1.717 -0.929; H 1.007 -1.711 -1.950; H 2.039 -1.750 -0.686; H 0.653 -2.612 -0.631; N -1.926 -0.952 -0.499; H -2.016 -1.113 -1.506; H -2.062 -1.857 -0.042; H -2.716 -0.365 -0.221; N -0.070 -0.912 2.021; H 0.106 -1.919 2.005; H 0.628 -0.502 2.651; H -0.978 -0.786 2.477; O -0.042 0.991 -2.038; O -1.110 1.767 0.814; H 0.864 1.037 -2.430; H -0.354 1.921 -1.935; H -0.644 2.133 1.607; H -1.100 2.485 0.144; O -1.109 3.829 5.020; H -2.068 3.713 4.925; H -0.986 4.790 5.072; O -0.796 3.506 -1.318; H 0.080 3.965 -1.207; H -1.392 4.136 -1.749; O 4.351 -2.775 -1.498; H 4.115 -3.247 -0.685; H 3.708 -3.098 -2.181; O 1.419 -1.393 -4.449; H 0.461 -1.293 -4.244; H 1.834 -0.605 -4.031; O 4.146 -0.086 -1.219; H 4.246 -1.071 -1.308; H 5.047 0.270 -1.224; O 2.450 0.824 -3.112; H 3.130 0.534 -2.448; H 2.857 1.538 -3.625; O 1.887 0.620 3.888; H 1.854 0.464 4.845; H 2.828 0.741 3.688; O 1.656 4.546 -0.929; H 2.301 3.942 -1.328; H 1.825 4.502 0.048; O 2.632 -3.609 -3.452; H 2.143 -2.817 -3.802; H 1.945 -4.185 -3.084; O -1.215 -0.870 -3.651; H -0.891 -0.103 -3.117; H -1.778 -0.487 -4.340; O 0.314 2.700 2.942; H -0.193 3.097 3.689; H 0.859 1.977 3.331; O 1.988 4.512 1.770; H 2.886 4.279 2.051; H 1.399 3.849 2.213"}], "run_times": ["a search by a learned potential (OrbMol-v2, with a cheap continuum), with single points by B3LYP-D4 in C-PCM water in PySCF, 4 runs (3 to 22 atoms): 18 to 301 s each on 8 vCPUs (AMD EPYC, Intel Xeon).", "relaxation of the likeliest forms by B3LYP-D4 in C-PCM water, in PySCF, 6 runs (19 to 23 atoms): 76 to 1,349 s each on 8 vCPUs (AMD EPYC, Intel Xeon).", "a search by a learned potential (OrbMol-v2, with a cheap continuum), with single points and forces by B3LYP-D4 in C-PCM water in PySCF, 2 runs (22 atoms): 465 to 586 s each on 8 vCPUs (AMD EPYC).", "relaxation of the likeliest forms by B3LYP-D4 in C-PCM water, in PySCF, 2 runs (3 to 4 atoms): 17 to 23 s each on 4 vCPUs (AMD EPYC).", "vibrations by B3LYP-D4 in C-PCM water, in PySCF, 2 runs (3 to 4 atoms): 5 to 7 s each on 4 vCPUs (AMD EPYC).", "def2-TZVPD single points in PySCF, in four functionals in SMD water, and in ωB97M-V also in C-PCM and a vacuum, 18 runs (3 to 23 atoms): 11 to 632 s each on 4 vCPUs (AMD EPYC).", "vibrations by B3LYP-D4 in C-PCM water, in PySCF, 6 runs (19 to 23 atoms): 326 to 681 s each on 16 vCPUs (AMD EPYC, Intel Xeon).", "a search of outer waters by a learned potential (OrbMol-v2, with a cheap continuum), 5 runs (40 to 59 atoms): 514 to 1,153 s each on 32 vCPUs (AMD EPYC).", "relaxation with outer waters by B3LYP-D4 in C-PCM water, in PySCF, 5 runs (40 to 59 atoms): 252 to 2,345 s each on 16 vCPUs (AMD EPYC, Intel Xeon).", "vibrations with outer waters by B3LYP-D4 in C-PCM water, in PySCF, 10 runs (40 to 59 atoms): 763 to 2,981 s each on 32 vCPUs (AMD EPYC, Intel Xeon).", "def2-TZVPD single points in PySCF, in three functionals in SMD water, 2 runs (58 to 59 atoms): 1,575 to 1,605 s each on 16 vCPUs (AMD EPYC).", "def2-TZVPD single points in PySCF, in three functionals in SMD water, 3 runs (40 atoms): 663 to 699 s each on 8 vCPUs (AMD EPYC).", "a search by a learned potential (OrbMol-v2, with a cheap continuum), with single points by B3LYP-D4 in C-PCM water in PySCF, 2 runs (23 to 26 atoms): 127 to 158 s each on 16 vCPUs (Intel Xeon).", "a search by a learned potential (OrbMol-v2, with a cheap continuum), with single points and forces by B3LYP-D4 in C-PCM water in PySCF, 2 runs (26 atoms): 199 to 341 s each on 16 vCPUs (AMD EPYC)."]}